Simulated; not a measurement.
{"formula": "TlS3Br", "space_group": "P-1", "property": "effective masses", "method": {"name": "r²SCAN+rVV10 without spin–orbit coupling or phonons, as the bare bands' conductivity masses, averaged over each edge's carriers at 300 K", "program": "The DFT code and BoltzTraP2 26.3.1", "known_error": "In our tests against HSE06 with spin–orbit coupling, r²SCAN's mean masses were 8% off for the electrons of 12 semiconductors and 13% off for the holes of nine, which were mostly too light."}, "notes": ["A carrier's mass is the harmonic mean over directions.", "The distance to the next band is the least at one k-point, among the states within 0.1 eV of the edge.", "Spin–orbit coupling on its heavy atoms can change the masses markedly.", "Values are capped at 50 mₑ. A heavier mass is only rough, and the interpolation's noise can make it far too light.", "Coordinates of k are in the reciprocal axes of the conventional cell.", "The remaining notes are on the crystal's structure and ground state.", "Without spin–orbit coupling, the gap in r²SCAN+rVV10 of a halide of Tl or Pb is typically about 10% too narrow."], "caution": "The crystal's structure or ground state is in some doubt; see the notes after the results.", "values": {"electron_mass_mₑ": 2.6, "electron_masses_by_direction_mₑ": {"at 2° from a": 1.2, "at 17° from c": 4.8, "at 15° from the normal to the ac plane": 7.5}, "electron_mass_within_layers_mₑ": 2.0, "electron_density_of_states_mass_mₑ": 4.9, "effective_density_of_conduction_states_at_300_K_per_cm3": 2.7e+20, "conduction_bottom_at": "near k = (0.43, −0.02, 0.28)", "distance_to_the_next_conduction_band_eV": 0.04, "hole_mass_mₑ": 0.79, "hole_masses_by_direction_mₑ": {"at 13° from a": 0.44, "at 12° from b": 0.66, "normal to the ab plane": "over 50"}, "hole_mass_within_layers_mₑ": 0.53, "hole_density_of_states_mass_mₑ": 2.0, "effective_density_of_valence_states_at_300_K_per_cm3": 7e+19, "valence_top_at": "near k = (0, 0.45, 0.35)", "distance_to_the_next_valence_band_eV": 0.0}, "structure": {"cell": {"a": 4.392, "b": 4.667, "c": 14.084, "alpha": 95.44, "beta": 82.48, "gamma": 90.75}, "sites": [["Tl", "2i", 0.2984, 0.2124, 0.3699], ["S", "2i", 0.2335, 0.6535, 0.0796], ["S", "2i", 0.1201, 1.0691, 0.8637], ["S", "2i", 0.5232, 0.6634, 0.1846], ["Br", "2i", 0.2099, 0.2734, 0.5935]], "relaxed_in": "r²SCAN+rVV10", "starting_structure": "a calculated one from the Alexandria database"}, "ground_state": {"method": "r²SCAN+rVV10", "program": "dft", "energy_above_hull_meV_per_atom": 35, "magnetic_order": "none"}, "notes_on_the_results": {"notes": ["Holes, whose edge lies at a point near k = (0, 0.45, 0.35): 0.44 mₑ at 13° from a, 0.66 at 12° from b and over 67 normal to the ab plane, with a harmonic mean of 0.79. Within the layers the mass runs from 0.44 mₑ at 13° from a to 0.66 at 12° from b, with a harmonic mean of 0.53. Their density-of-states mass, with all bands and valleys, is 1.98 mₑ. At the edge's own wavevector, the next band lies 0.09 eV lower. Among the states within 0.1 eV of the edge, that vertical distance falls to zero.", "The remaining notes are on the crystal's structure and ground state.", "The crystal's relaxation moved far from the starting structure."]}, "run_times": {"this_property": ["r²SCAN+rVV10 single point with band energies, 5 runs (10 atoms, 36 k-points): from 7 s (bands at 114 k-points) to 28 s (bands at 263 k-points) on 16 vCPUs, summing to 68 s.", "r²SCAN+rVV10 single point with band energies (10 atoms, 36 k-points, bands at 2 k-points): 10 s on 4 vCPUs (Intel Xeon).", "BoltzTraP2, band interpolation and Boltzmann transport (10 atoms, 6 bands, 630 irreducible k-points): 8 s on 4 vCPUs (AMD EPYC).", "Together these used 19 vCPU-minutes."]}}